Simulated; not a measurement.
{"formula": "AgGaSn", "space_group": "Cm", "property": "Bader charges", "method": {"name": "r²SCAN, with Bader's analysis of the density", "program": "our DFT code", "known_error": "In our tests on over 100 crystals, our DFT code's and VASP's mean charges of an element differed by 0.01 e in the median, and by about 0.3 e at most, in perchlorates, where our DFT code's match a calculation with all the electrons."}, "notes": ["Sites are numbered by element in the order of the structure's list, and are given only where an element's atoms differ by 0.05 e or more.", "A Bader charge is not an oxidation state: in a salt it's usually smaller, and in an alloy it also counts how the atoms share the space.", "Our own script averages the atoms' charges, and gives any maximum of the density on a bond between two like atoms of a non-metal or metalloid to those atoms.", "Electrons between the atoms, as in an electride, count as an atom's unless the density has a maximum there.", "The values leave out spin–orbit coupling.", "The remaining notes are on the crystal's structure and ground state.", "r²SCAN puts grey tin, the reference for Sn, about 0.1 eV per atom too far below white tin, the metal (against the real difference in Mehl et al., arXiv:2010.07168). So a metal's formation energy can be about 0.1 eV too high for each Sn atom, as our fit to measured intermetallics also finds, with a wide scatter. That changes its energy above the hull only where elemental Sn is a competing phase."], "structure": {"cell": {"a": 12.979, "b": 3.325, "c": 5.712, "beta": 92.29}, "sites": [["Ag", "2a", 0, 0, 0], ["Ag", "2a", 0.3611, 0, 0.2691], ["Ga", "2a", 0.3628, 0, 0.7711], ["Ga", "2a", 0.7253, 0, 0.5357], ["Sn", "2a", 0.0327, 0, 0.5036], ["Sn", "2a", 0.6876, 0, 0.0345]], "relaxed_in": "r²SCAN", "starting_structure": "a calculated one from the Alexandria database"}, "values": {"mean_charges_e": {"Ag": -0.21, "Ga": 0.03, "Sn": 0.18}, "charges_of_unlike_sites_e": {"Ag1": -0.25, "Ag2": -0.17, "Ga1": 0.09, "Ga2": -0.02}, "mean_basin_volumes_Å3": {"Ag": 19.5, "Ga": 18.0, "Sn": 24.0}}, "ground_state": {"method": "r²SCAN", "program": "our DFT code", "energy_above_hull_meV_per_atom": 112, "magnetic_order": "none"}, "run_times": {"this_property": ["Our DFT code, r²SCAN single point with Bader charges (6 atoms, 756 k-points): 55 s on 4 vCPUs (AMD EPYC)."]}}